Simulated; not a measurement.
{"formula": "Rb2PuSnTe4", "space_group": "P2/m", "property": "relaxed structure and formation energy", "method": {"name": "r²SCAN+rVV10", "program": "dft", "known_error": "On compounds of Pa to Cm in our tests, with or without rVV10, it missed over 50 measured formation enthalpies by 0.07 to 0.08 eV per atom and 147 volumes by 2.2% on average."}, "notes": ["A learned potential took the relaxation's first steps, and DFT finished it. No distortion of lower symmetry was looked for, except any that an order of spins or orbitals brings, so the crystal may be unstable against one.", "The values with spin–orbit coupling rest on a further run, with no atom moved and the spins started along c. All the others leave it out. With Pa to Cm we haven't tested the coupling's effect on the formation energy against measurement, and it can differ much between functionals and between programs.", "The hull is built from a list of measured and predicted phases of these elements, in the same method. Most of those were relaxed by a learned potential and then loosely by DFT, which in a few left the potential's cell as it was.", "In our tests the cohesive energies of Th to Cm missed by up to 1 eV per atom.", "The density takes Pu's mass number as 244.", "The states at the Fermi level are averaged over about 0.1 eV.", "A label such as Rb1 counts that element's sites, in the structure's order.", "The formation energy is relative to bcc Rb, distorted δ-Pu (not its usual form, antiferromagnetic in r²SCAN+rVV10, unlike the real metal), grey Sn and trigonal Te.", "Our list of phases has no other structure of this formula, so none was compared.", "A partly filled 5f shell has several states in r²SCAN, and a calculation can end in one that is up to 0.1 eV per atom above the lowest, with another gap and another ranking of the magnetic orders. In our tests, r²SCAN's volumes for metals with moments on plutonium ran from 6% too small to 10% too large.", "The moments on plutonium are the spins alone, without the orbital moment, which opposes the spin and is usually as large or larger. The real moments on plutonium, and their order, may be quite different, and in many such metals they vanish. With five 5f electrons plutonium's real moment is about 1 μB at most, and with six it is zero, so a larger spin here doesn't mean a larger real moment.", "Plutonium has no stable isotope, so this crystal is radioactive.", "DFT can miss strong correlation in the 5f bands of plutonium, so the real states at the Fermi level may be quite different.", "r²SCAN+rVV10 can give a metal moments that are too large, or that the real one lacks, and can choose the wrong order."], "caution": "Some of these results are doubtful; see the notes after them.", "structure": {"cell": {"a": 7.992, "b": 4.508, "c": 8.762, "beta": 106.85}, "sites": [["Rb", "1a", 0, 0, 0], ["Rb", "1e", 0.5, 0.5, 0], ["Pu", "1f", 0, 0.5, 0.5], ["Sn", "1g", 0.5, 0, 0.5], ["Te", "2m", 0.2345, 0, 0.7007], ["Te", "2n", 0.266, 0.5, 0.3012]], "relaxed_in": "r²SCAN+rVV10", "before_relaxation": {"source": "a calculated one from the Alexandria database", "space_group": "P2/m", "cell": {"a": 8.095, "b": 4.609, "c": 8.803, "beta": 107.17}, "sites": [["Rb", "1a", 0, 0, 0], ["Rb", "1e", 0.5, 0.5, 0], ["Pu", "1f", 0, 0.5, 0.5], ["Sn", "1g", 0.5, 0, 0.5], ["Te", "2m", 0.2257, 0, 0.6953], ["Te", "2n", 0.2578, 0.5, 0.3037]]}}, "values": {"formation_energy_eV_per_atom": -1.034, "energy_above_hull_meV_per_atom": 46, "cohesive_energy_eV_per_atom": 3.39, "band_gap_eV": 0.0, "states_at_fermi_level_per_eV_per_atom": 0.59, "unenhanced_sommerfeld_coefficient_mJ_per_K2_per_mol_of_atoms": 1.39, "density_g_per_cm3": 5.74, "volume_Å3_per_atom": 37.76, "magnetic_order": "ferromagnetic", "kind_of_order_is_decided_in_this_method": false, "net_moment_μB_per_formula_unit": 4.67, "formation_energy_with_spin_orbit_eV_per_atom": -1.026, "band_gap_with_spin_orbit_eV": 0.0, "states_at_fermi_level_with_spin_orbit_per_eV_per_atom": 0.64, "dimensions_of_bonding": 3, "is_polar": false, "nearest_neighbours_Å": {"Pu–Te": 3.11, "Sn–Te": 3.12, "Rb–Te": 3.64}, "neighbours": {"Rb1": "6 Te (2 at 3.64 and 4 at 3.65 Å) [RbTe₆ octahedron, angles 76 to 104°]", "Rb2": "6 Te (4 at 3.64 and 2 at 3.65 Å) [RbTe₆ octahedron, angles 77 to 103°]", "Pu": "6 Te (2 at 3.11 and 4 at 3.13 Å) [PuTe₆ octahedron, angles 85 to 95°]", "Sn": "6 Te at 3.12 Å [SnTe₆ octahedron, angles 85 to 95°]", "Te1": "1 Sn at 3.12 Å, 2 Pu at 3.13 Å and 3 Rb at 3.64 Å", "Te2": "1 Pu at 3.11 Å, 2 Sn at 3.12 Å and 3 Rb at 3.65 Å"}, "lowest_mixture_of_other_formulas": [{"formula": "RbPuTe2", "space_group": "R-3m", "share_of_atoms": 0.5, "formation_energy_eV_per_atom": -1.453, "structure_is_by_analogy": true}, {"formula": "Rb2SnTe3", "space_group": "Cmce", "share_of_atoms": 0.375, "formation_energy_eV_per_atom": -0.848, "structure_is_by_analogy": true}, {"formula": "SnTe", "space_group": "Fm-3m", "share_of_atoms": 0.125, "formation_energy_eV_per_atom": -0.283, "structure_is_from": "the Materials Project"}], "energy_above_that_mixture_meV_per_atom": 46}, "notes_on_the_results": {"notes": ["Through its 6 Te, Pu shares edges with 2 Pu and 4 Sn. Through its 6 Te, Sn shares edges with 4 Pu and 2 Sn. That count leaves out Rb.", "The magnetic order is undecided, since the lowest states are too close to rank with confidence.", "A distortion to a lower symmetry strains the crystal by up to 0.5% and shifts atoms by up to 0.09 Å, which is averaged out in the structure that is given. Before that averaging, Pu has 6 Te at 3.10 to 3.14 Å."]}, "run_times": {"relaxation_and_ground_state": ["The learned potential PET-OMat, first guess at the structure, which DFT may not use (8 atoms): 9 s on 4 vCPUs (Intel Xeon).", "r²SCAN+rVV10 single point (8 atoms, 32 k-points, spin-polarised): 2.1 min on 4 vCPUs (Intel Xeon).", "r²SCAN+rVV10 single point, 15 runs (spin-polarised, light settings): from 44 s (8 atoms, 120 k-points) to 23 min (32 atoms, 32 k-points) on 16 vCPUs (Intel Xeon), summing to 52 min.", "r²SCAN+rVV10 single point (32 atoms, 32 k-points, spin-polarised, light settings): 19 min on 32 vCPUs (Intel Xeon).", "r²SCAN+rVV10 relaxation, 6 runs (spin-polarised): from 2.8 min (16 atoms, 72 k-points, 6 steps) to 1.8 h (32 atoms, 96 k-points, 2 steps) on 16 vCPUs, summing to 2.3 h.", "r²SCAN+rVV10 relaxation, 3 runs (32 atoms, spin-polarised): from 1.7 h (36 k-points, 9 steps) to 2.4 h (36 k-points, 8 steps) on 32 vCPUs, summing to 6.0 h.", "r²SCAN+rVV10 relaxation, with its SCF unconverged, 3 runs (32 atoms, spin-polarised): from 17 min (36 k-points) to 63 min (96 k-points) on 16 vCPUs (Intel Xeon), summing to 1.7 h.", "r²SCAN+rVV10 single point with band energies, 3 runs (32 atoms, 96 k-points, spin-polarised): from 48 min (bands at 128 k-points) to 82 min (bands at 45 k-points) on 16 vCPUs, summing to 3.4 h.", "r²SCAN+rVV10 single point with density of states, with its SCF unconverged (32 atoms, 18 k-points, 144-point k-mesh for the density of states, spin-polarised): 15 min on 16 vCPUs (Intel Xeon).", "r²SCAN+rVV10 single point with density of states (32 atoms, 18 k-points, 144-point k-mesh for the density of states, spin-polarised): 39 min on 32 vCPUs (Intel Xeon).", "r²SCAN+rVV10+SOC single point with density of states, with its SCF unconverged (32 atoms, 18 k-points, 144-point k-mesh for the density of states): 1.8 h on 16 vCPUs (Intel Xeon).", "r²SCAN+rVV10+SOC single point with density of states (32 atoms, 18 k-points, 144-point k-mesh for the density of states): 3.9 h on 32 vCPUs (Intel Xeon).", "Together these used 515 vCPU-hours."]}}